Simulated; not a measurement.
{"formula": "FeV2Se4", "space_group": "C2/m", "property": "plasma frequency and Fermi velocity", "method": {"name": "r²SCAN", "program": "The DFT code and BoltzTraP2 26.3.1", "known_error": "In our tests on 28 metals, its plasma frequencies missed the measured ones by 13% in the median and were mostly too high, most of all in the magnets Fe and FeSn, at 1.7 and 2.6 times the measured."}, "notes": ["BoltzTraP2 interpolated the bands from 9073 irreducible k-points. The sums over the Fermi surface are at 300 K, without spin–orbit coupling, averaged over magnetic domains. The plasma frequency is Drude's, unscreened. All electrons are taken to have one mean free path λ, which isn't calculated. Correlations that make electrons heavier are left out.", "These are the figures of the magnetic order that is given, and can change much with that order.", "The remaining notes are on the crystal's structure and ground state.", "r²SCAN can give a metal moments that are too large, or that the real one lacks, and can choose the wrong order."], "caution": "Some of these results are doubtful; see the notes after them.", "values": {"plasma_frequency_eV": 0.82, "rms_fermi_velocity_1e5_m_per_s": 1.78, "resistivity_times_mean_free_path_1e-16_ohm_m2": 141, "lowest_plasma_frequency_eV": 0.59, "highest_plasma_frequency_eV": 1.13, "resistivity_times_mean_free_path_along_best_axis_1e-16_ohm_m2": 78.0, "resistivity_times_mean_free_path_along_worst_axis_1e-16_ohm_m2": 260}, "structure": {"cell": {"a": 13.112, "b": 3.661, "c": 6.394, "beta": 118.18}, "sites": [["Fe", "2a", 0, 0, 0], ["V", "4i", 0.2514, 0, 0.2862], ["Se", "4i", 0.1153, 0, 0.4535], ["Se", "4i", 0.366, 0, 0.0299]], "relaxed_in": "r²SCAN", "starting_structure": "a calculated one from the Materials Project"}, "ground_state": {"method": "r²SCAN", "program": "dft", "energy_above_hull_meV_per_atom": 37, "magnetic_order": "antiferromagnetic"}, "notes_on_the_results": {"notes": ["The plasma frequency is 1.13 eV at 25° from [101], 0.62 at 16° from [10−1] and 0.59 along b, with a root mean square of 0.82. On their own k-mesh, these sums have 0.16 states per eV and atom at the Fermi level.", "The resistivity times λ is 78.0 × 10⁻¹⁶ Ω m² at 25° from [101], 214 at 17° from [10−1] and 260 along b, with a harmonic mean of 141.", "In this method it has few carriers, whose number rests on a slight overlap of the bands, so these figures are only rough.", "The remaining notes are on the crystal's structure and ground state.", "Another structure of this formula, one from the Materials Project in space group Cm, lies 12 meV per atom below the crystal.", "In its magnetic order, a distortion strains the crystal by up to 1.2% and shifts atoms by up to 0.05 Å, which is averaged out in the structure that is given.", "The ground state's bands, in r²SCAN, touch or overlap only slightly, and that functional can close a real gap."]}, "run_times": {"this_property": ["r²SCAN single point with band energies, 26 runs (14 atoms, 384 k-points, spin-polarised): from 50 s (bands at 170 k-points) to 2.2 min (bands at 627 k-points) on 16 vCPUs, summing to 41 min.", "BoltzTraP2, band interpolation and Boltzmann transport, 4 runs (14 atoms, 10 bands): from 4 s (170 irreducible k-points) to 67 s (3,136 irreducible k-points) on 4 vCPUs (AMD EPYC), summing to 85 s.", "BoltzTraP2, band interpolation and Boltzmann transport (14 atoms, 10 bands, 9,073 irreducible k-points): 2.9 min on 32 vCPUs (AMD EPYC).", "Together these used 12 vCPU-hours."]}}